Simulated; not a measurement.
{"formula": "SrSn4(PO4)6", "space_group": "R-3", "property": "refractive index and optical absorption", "method": {"name": "r²SCAN by independent particles, moved to HSE06's gap, without excitons, local fields, phonons or spin–orbit coupling", "program": "dft", "known_error": "In our tests on 54 crystals with direct gaps over 1.2 eV, it missed the refractive index measured below the gap by 3% on average, while Abbe numbers were about a quarter too high, and absorption near the edge was often only half the measured."}, "notes": ["The remaining notes are on the crystal's structure and ground state.", "The gap in r²SCAN is typically 20 to 30% too narrow, by our tests."], "structure": {"cell": {"a": 8.338, "c": 23.307}, "sites": [["Sr", "3a", 0, 0, 0], ["Sn", "6c", 0, 0, 0.1481], ["Sn", "6c", 0, 0, 0.3493], ["P", "18f", 0.0011, 0.2901, 0.7488], ["O", "18f", 0.009, 0.8023, 0.194], ["O", "18f", 0.0349, 0.2001, 0.0889], ["O", "18f", 0.0846, 0.2255, 0.3994], ["O", "18f", 0.0895, 0.2326, 0.7007]], "relaxed_in": "r²SCAN", "starting_structure": "a guess, made by putting other elements into another crystal's structure, and relaxing or resizing it with learned potentials"}, "values": {"refractive_index_at_long_wavelengths": 1.63, "electronic_permittivity": 2.65, "refractive_index_at_589_nm": 1.64, "refractive_index_at_589_nm_by_polarisation": {"across c": 1.64, "along c": 1.65}, "birefringence_at_long_wavelengths": 0.012, "birefringence_at_589_nm": 0.012, "abbe_number": 67, "onset_of_direct_absorption_at_1_per_μm_eV": 6.59, "onset_above_band_gap_eV": 0.79, "onset_of_direct_absorption_at_10_per_μm_eV": 7.11, "direct_absorption_at_589_nm_per_μm": 0, "efficiency_of_an_ideal_solar_cell_0.5_μm_thick_by_direct_absorption_percent": 0.0}, "ground_state": {"method": "r²SCAN", "program": "dft", "energy_above_hull_meV_per_atom": 0, "magnetic_order": "none"}, "notes_on_the_results": {"notes": ["Every transition is moved up by 1.18 eV, which makes the least direct gap 5.81 eV, as in HSE06. That is also its band gap.", "The transition across r²SCAN's least direct gap, at Γ, is forbidden or nearly so: its Kane energy 2|p|²/m is under 0.01 eV. The first transition at that point whose mean Kane energy is 1 eV or more lies 1.47 eV higher.", "Direct absorption that is under 1 per μm, but can still matter in a thick piece, begins at the least direct gap of 5.81 eV.", "Some polarisation reaches 1 per μm at 6.57 eV, and at 6.73 eV all of them do, a spread of 0.16 eV. By axis, it is first reached at 6.57 eV across c and 6.73 eV along c.", "Up to 13 eV, the mean ε₂, smoothed by 0.1 eV, has peaks of 1.6 at 7.7 eV and 3.9 at 11.9 eV.", "The onsets share the error of HSE06's gap. In our tests on crystals other than halides to which it gave 4 to 6 eV, HSE06 missed 14 measured band gaps by 0.4 eV on average, nearly always too narrow, and 28 edges of absorption by as much, either way."]}, "run_times": {"this_property": ["HSE06 single point with band energies (35 atoms, 16 k-points, bands at 2 k-points): 36 s on 16 vCPUs (AMD EPYC).", "r²SCAN single point with independent-particle optics, 2 runs (35 atoms, 50 k-points): 17 s (1 k-point for the optics, 70 empty bands) and 3.4 min (107 empty bands, k·p interpolation between the k-points) on 16 vCPUs (AMD EPYC).", "Together these used 69 vCPU-minutes."]}}